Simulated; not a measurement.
{"formula": "CoRu2B2", "space_group": "P4/mbm", "property": "relaxed structure and formation energy", "method": {"name": "r²SCAN", "program": "dft", "known_error": "On magnetic metals in our tests, it missed measured formation enthalpies by 0.08 eV per atom and volumes by 2% on average. Its competing phases and elements may have used any of our builds. Put on one zero, their energies agreed within 0.13 meV per atom in nine of ten, but about one magnetic run in fifty ended in another state."}, "notes": ["A learned potential took the relaxation's first steps, and DFT finished it. No distortion of lower symmetry was looked for, except any that an order of spins or orbitals brings, so the crystal may be unstable against one.", "The hull is built from a list of measured and predicted phases of these elements, in the same method. Most of those were relaxed by a learned potential and then loosely by DFT, which in a few left the potential's cell as it was.", "In our tests the cohesive energies of 22 transition metals missed by 0.4 eV per atom on average, and a compound carries its elements' errors in proportion.", "The states at the Fermi level are averaged over about 0.1 eV.", "Our list of phases has no other structure of this formula, so none was compared.", "r²SCAN puts the magnetic metals Cr, Fe and Co too low in energy beside many of their compounds, so one that has been made can seem unstable, most of all where that element is among its competing phases. In our tests, the formation energies of CoSb, Co₂P, Zr₂Co, HfCo₂, FeGe, FeSi and Cr₃Si lay about 0.1 to 0.2 eV per atom above measured ones, but those of Pt's alloys with Cr or Fe (CrPt₃, FePt, FePt₃ and Fe₃Pt) lay about as far below.", "r²SCAN can give a metal moments that are too large, or that the real one lacks, and can choose the wrong order."], "structure": {"cell": {"a": 5.317, "c": 3.405}, "sites": [["Co", "2a", 0, 0, 0], ["Ru", "4h", 0.1784, 0.6784, 0.5], ["B", "4g", 0.3767, 0.8767, 0]], "relaxed_in": "r²SCAN", "before_relaxation": {"source": "a calculated one from the Alexandria database", "space_group": "P4/mbm", "cell": {"a": 5.34, "c": 3.433}, "sites": [["Co", "2a", 0, 0, 0], ["Ru", "4h", 0.1792, 0.6792, 0.5], ["B", "4g", 0.3766, 0.8766, 0]]}}, "values": {"formation_energy_eV_per_atom": -0.182, "energy_above_hull_meV_per_atom": 103, "cohesive_energy_eV_per_atom": 6.12, "band_gap_eV": 0.0, "states_at_fermi_level_per_eV_per_atom": 0.52, "unenhanced_sommerfeld_coefficient_mJ_per_K2_per_mol_of_atoms": 1.23, "density_g_per_cm3": 9.75, "volume_Å3_per_atom": 9.63, "magnetic_order": "antiferromagnetic", "kind_of_order_is_decided_in_this_method": true, "net_moment_μB_per_formula_unit": 0.0, "dimensions_of_bonding": 3, "is_polar": false, "nearest_neighbours_Å": {"B–B": 1.85, "Co–B": 2.11, "Ru–B": 2.26}, "neighbours": {"Co": "4 B at 2.11 Å and 8 Ru at 2.59 Å", "Ru": "6 B (2 at 2.26 and 4 at 2.36 Å), 4 Co at 2.59 Å and 5 Ru (1 at 2.68 and 4 at 2.77 Å)", "B": "1 B at 1.85 Å, 2 Co at 2.11 Å and 6 Ru (2 at 2.26 and 4 at 2.36 Å)"}, "shortest_distances_of_other_pairs_Å": {"Co–Co": 3.41}, "lowest_mixture_of_other_formulas": [{"formula": "RuB", "space_group": "P-6m2", "share_of_atoms": 0.8, "formation_energy_eV_per_atom": -0.356, "structure_is_by_analogy": true}, {"formula": "Co", "share_of_atoms": 0.2}], "energy_above_that_mixture_meV_per_atom": 103}, "notes_on_the_results": {"notes": ["The formation energy is relative to ferromagnetic fcc Co (lower in r²SCAN than its usual form), hcp Ru and α-rhombohedral B."]}, "run_times": {"relaxation_and_ground_state": ["The learned potential PET-OMat, first guess at the structure, which DFT may not use (10 atoms): 9 s on 4 vCPUs (AMD EPYC).", "r²SCAN single point, 7 runs (10 atoms): from 7 s (448 k-points, light settings) to 14 s (448 k-points, spin-polarised, light settings) on 4 vCPUs, summing to 76 s.", "r²SCAN single point, 7 runs (20 atoms, spin-polarised): from 9 s (256 k-points, light settings) to 24 s (224 k-points, light settings) on 16 vCPUs, summing to 1.9 min.", "r²SCAN relaxation, 2 runs (10 atoms, 384 k-points): 13 s (8 steps) and 14 s (6 steps) on 4 vCPUs (AMD EPYC).", "r²SCAN relaxation (20 atoms, 192 k-points, spin-polarised, 8 steps): 19 s on 16 vCPUs (AMD EPYC).", "r²SCAN single point with band energies (20 atoms, 490 k-points, bands at 138 k-points, spin-polarised): 67 s on 16 vCPUs (Intel Xeon).", "Together these used 60 vCPU-minutes."]}}